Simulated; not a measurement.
{"formula": "LaAg(CO3)2", "space_group": "C2/c", "property": "dielectric response", "method": {"name": "r²SCAN perturbation theory, at 0 K", "program": "dft", "known_error": "In our tests against measurements, in r²SCAN, electronic permittivities under 5, in transition metals' compounds, were typically 10% off (4 crystals), and static ones under 20 were 4% off (85, mostly measured at room temperature)."}, "notes": ["The indices and the reflectance, at normal incidence, hold well below the gap and above the vibrations, and the polarisability is by Clausius and Mossotti's relation. A single permittivity is a mean over directions, and the single index and the reflectance follow from the mean electronic permittivity. The principal indices are listed lowest first, and the birefringence is their spread.", "Tensors have x along a and y in the plane of a and b, and a Born tensor is that of the atom at its site's listed position, with a row for each direction of the field. An element's sites are numbered in the structure's order.", "The listed frequencies are harmonic, at Γ and transverse, with each degenerate set given once. Stability away from Γ wasn't calculated.", "The remaining notes are on the crystal's structure and ground state.", "r²SCAN puts Cu's and Ag's filled d levels too high, so such a compound's gap is typically 0.8 to 1.5 eV too narrow, and can close."], "structure": {"cell": {"a": 10.209, "b": 8.422, "c": 7.611, "beta": 122.92}, "sites": [["Ag", "4e", 0, 0.0685, 0.25], ["La", "4e", 0, 0.5995, 0.25], ["C", "8f", 0.2433, 0.3719, 0.2931], ["O", "8f", 0.1013, 0.3781, 0.1309], ["O", "8f", 0.151, 0.1992, 0.7146], ["O", "8f", 0.2312, 0.0546, 0.5424]], "relaxed_in": "r²SCAN", "starting_structure": "a calculated one from the Alexandria database"}, "values": {"static_permittivity": 9.18, "electronic_permittivity": 3.1, "ionic_permittivity": 6.08, "refractive_index": 1.76, "principal_refractive_indices": [1.679, 1.764, 1.838], "birefringence": 0.16, "reflectance_below_the_gap": 0.076, "electronic_polarisability_Å3_per_formula_unit": 13.5, "static_permittivity_tensor": [[9.54, 0, -0.29], [0, 9.65, 0], [-0.29, 0, 8.36]], "electronic_permittivity_tensor": [[3.27, 0, 0.13], [0, 2.82, 0], [0.13, 0, 3.22]], "born_charges_e": [{"site": "Ag", "mean": 1.19, "tensor": [[1.03, 0, 0.18], [0, 1.04, 0], [0.32, 0, 1.51]]}, {"site": "La", "mean": 4.37, "tensor": [[4.66, 0, -0.06], [0, 4.38, 0], [-0.33, 0, 4.07]]}, {"site": "C", "mean": 2.38, "tensor": [[3.06, -1.17, 0.53], [-1.28, 1.23, 0.51], [0.29, 0.73, 2.85]]}, {"site": "O1", "mean": -1.82, "tensor": [[-1.75, 0.4, -0.69], [0.41, -1.12, 0], [-0.44, -0.03, -2.58]]}, {"site": "O2", "mean": -1.83, "tensor": [[-2.78, 1.25, 0.13], [1.21, -1.73, -0.17], [0.08, -0.1, -0.97]]}, {"site": "O3", "mean": -1.51, "tensor": [[-1.36, 0.57, -0.03], [0.58, -1.09, -0.37], [0.08, -0.5, -2.09]]}], "infrared_active_frequencies_cm-1": [38, 55, 87, 100, 114, 131, 135, 141, 175, 180, 200, 242, 245, 285, 313, 666, 670, 756, 769, 818, 822, 1102, 1104, 1363, 1398, 1486, 1521], "permittivity_that_each_adds": [0.02, 0.06, 1.12, 0.49, 0.85, 0.07, 0.31, 0.01, 0.44, 0.1, 0.45, 0.92, 0.43, 0.0, 0.36, 0.0, 0.0, 0.0, 0.0, 0.02, 0.01, 0.0, 0.0, 0.19, 0.0, 0.15, 0.05], "other_optical_frequencies_cm-1": [47, 50, 67, 73, 90, 108, 114, 128, 138, 139, 153, 173, 184, 194, 231, 246, 305, 316, 672, 676, 756, 756, 822, 825, 1105, 1108, 1389, 1411, 1475, 1507], "highest_polar_longitudinal_frequency_cm-1": 1596}, "ground_state": {"method": "r²SCAN", "program": "dft", "energy_above_hull_meV_per_atom": 34, "magnetic_order": "none"}, "notes_on_the_results": {"notes": ["Of the 6.08 that the ions add to the mean permittivity, 1.12 comes from the vibration at 87 cm⁻¹ (kinetic energy 64% O, 23% Ag and 12% C), 0.92 from that at 242 cm⁻¹ (64% O, 22% La and 12% C) and 0.85 from that at 114 cm⁻¹ (72% O and 12% Ag). The polar vibrations' mean frequency, weighted by what each adds and taken over inverse squares, is 133 cm⁻¹. That leaves out those under 87 cm⁻¹, which together add only 0.08.", "The lowest optical vibration's kinetic energy is 46% Ag, 26% La and 25% O, and the highest one's 73% C and 27% O.", "The structure's symmetry forbids piezoelectricity."]}, "run_times": {"this_property": ["r²SCAN DFPT Γ-point phonons, permittivity and Born charges with their ground state (20 atoms, 36 k-points, further k-points of its own for the field's response): 42 s on 16 vCPUs (AMD EPYC)."]}}